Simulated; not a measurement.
{"formula": "Re3B", "space_group": "Cmcm", "property": "relaxed structure and ground state", "method": {"name": "r²SCAN0", "program": "dft", "in_general": "The crystal is relaxed with density functional theory in a plane-wave PAW code, using r²SCAN0, a hybrid of r²SCAN with a quarter of exact exchange, with spin. DFT starts from a learned potential's guess (PET-MAD or PET-OMat) where that lies near the starting structure, and from the starting structure too where the guess goes far. A few collinear magnetic orders are tried wherever a moment survives, and the relaxation keeps the starting symmetry unless such an order lowers it. All this is at 0 K, for perfectly ordered crystals, without zero-point energy, spin–orbit coupling, a Hubbard U or long-range dispersion forces. Here r²SCAN relaxes each crystal first and searches its magnetic orders. r²SCAN0 then relaxes it again on a coarser k-mesh, and its energy is corrected to the usual mesh by the change that r²SCAN shows between the two. In HSE06, where we tested it, that leaves an error of about 2 meV per atom in an insulator, and up to 20 in a metal. Where both functionals give a crystal no moments and a gap of over 0.15 eV, and r²SCAN shows that the coarser mesh displaces its structure, that is corrected in the same way.", "caveats": ["This is the usual orthorhombic Re₃B. A monoclinic form has been made under high pressure, of which we have no coordinates."]}, "notes": ["r²SCAN0 began from r²SCAN's result, and ran on a coarser k-mesh. Its energy is corrected to the usual mesh by the change that r²SCAN shows between the two, which in a metal leaves it uncertain by 5 to 20 meV per atom."], "structure": {"cell": {"a": 2.881, "b": 9.298, "c": 7.212}, "sites": [["Re", "4c", 0, 0.0753, 0.25], ["Re", "8f", 0, 0.3669, 0.0653], ["B", "4c", 0, 0.7536, 0.25]], "relaxed_in": "r²SCAN0", "starting_structure": "a measured one from the Crystallography Open Database", "before_relaxation": {"space_group": "Cmcm", "cell": {"a": 2.89, "b": 9.313, "c": 7.258}, "sites": [["Re", "4c", 0, 0.0738, 0.25], ["Re", "8f", 0, 0.3655, 0.062], ["B", "4c", 0, 0.756, 0.25]]}}, "values": {"volume_Å3_per_atom": 12.07, "density_g_per_cm3": 19.58, "formation_energy_eV_per_atom": -0.29, "band_gap_eV": 0.0, "magnetic_order": "none"}, "measured": ["Measured at an unlisted temperature: a = 2.890 Å, b = 9.313 Å and c = 7.258 Å (Acta Chemica Scandinavica, 1960; COD 1511311). The relaxed volume is 1.1% smaller. In the measured cell, the relaxed fractional coordinates put every atom within 0.03 Å of its measured place."], "notes_on_the_results": {"notes": ["Relaxed Re₃B: space group Cmcm, 8 atoms in the primitive cell, 12.07 Å³ per atom, 19.58 g/cm³", "Neighbours: Re1 has 2 B at 2.20 Å (82° apart) and 12 Re at 2.75 to 3.02 Å. Re2 has 3 B (2 at 2.23 and 1 at 2.54 Å, the nearest two 81° apart) and 11 Re at 2.65 to 3.02 Å. B has 8 Re (2 at 2.20, 4 at 2.23 and 2 at 2.54 Å).", "Formation energy: −0.290 eV per atom, from hcp Re (space group P6_3/mmc) and α-rhombohedral B (space group R-3m).", "Magnetism: no moments. No lower state with moments came from a search in r²SCAN, or from a start with high spins in r²SCAN0.", "r²SCAN had relaxed the crystal to 12.31 Å³ per atom.", "Band gap (r²SCAN0): none, so it is a metal."]}, "run_times": {"this_calculation": ["r²SCAN single point, 7 runs (8 atoms): from 8 s (108 k-points) to 19 s (960 k-points) on 4 vCPUs (Intel Xeon), summing to 90 s.", "r²SCAN relaxation, 2 runs (8 atoms): 5 s (432 k-points, 6 steps) and 6 s (864 k-points, 4 steps) on 16 vCPUs (AMD EPYC).", "r²SCAN0 single point, 3 runs (8 atoms, 108 k-points): from 63 s to 75 s (both of those: spin-polarised) on 16 vCPUs (AMD EPYC), summing to 3.5 min.", "r²SCAN0 relaxation (8 atoms, 108 k-points, 9 steps): 3.4 min on 16 vCPUs (AMD EPYC).", "Together these used 2.0 vCPU-hours."]}}